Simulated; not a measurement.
{"title": "HF replacing NH₂ on (*N)₂(*NH)Sn(NH₂), with H₂O as the proton's relay, on β-Si₃N₄(0001) with 6.0 NH₂ and 6.0 NH per nm²", "sort": "exchange of an end group", "process": "chemical etching, by neutral molecules or atoms in a vacuum, with no ions, light or solvent", "equation": "(*N)₂(*NH)Sn(NH₂) + HF(g) + H₂O(g) → (*N)₂(*NH)SnF + H₂O(g) + NH₃(g)", "notation": "A star marks an atom that is bound to the rest of the solid, a dot a dangling bond, and (g) one molecule or atom in the gas.", "surface": "β-Si₃N₄(0001) with 6.0 NH₂ and 6.0 NH per nm². Sn took the place of the reacting Si atom.", "molecules": ["HF, hydrogen fluoride", "H₂O, water"], "series": [{"series": "A molecule breaks one of a surface atom's bonds (the etchant: HF; the surface: β-Si₃N₄(0001) with 6.0 NH₂ and 6.0 NH per nm²; the site: 1; the bond: to NH₂; the atom's end groups: (NH₂); the atom's bonds to the solid: 3; the reacting element: Sn)", "what_changes": "the proton's relay", "here": "H₂O"}, {"series": "A molecule breaks one of a surface atom's bonds (the etchant: HF; the proton's relay: H₂O; the surface: β-Si₃N₄(0001) with 6.0 NH₂ and 6.0 NH per nm²; the site: 1; the bond: to NH₂; the atom's end groups: (NH₂); the atom's bonds to the solid: 3)", "what_changes": "the reacting element", "here": "Sn"}], "method": {"slab": "The slab was cut from the bulk crystal, with five atomic planes. Its lowest layers are held at the bulk's places, and their cut bonds are capped with H. Its top was annealed with the learned potential PET-MAD-S 1.6, and r²SCAN+rVV10 then chose among several forms. For this record DFT relaxed all but the 60 held atoms of the slab's 159 (SnSi₄₄N₆₉H₄₅), in a periodic cell of 13.16 by 13.16 Å at 120° (1.50 nm²) that is 25 Å high. The cell's sides and the held atoms' places were set beforehand, with our DFT code, another plane-wave PAW code.", "dft": "Plane-wave PAW DFT in VASP 6.6.1, with a cutoff of 500 eV, the Γ point alone, Gaussian smearing of 0.01 eV and a dipole correction. Each gas is one molecule in a box, at the same cutoff. The PAW datasets are VASP's F_GW_new, H_GW, N_GW_new, O_GW_new, Si and Sn_d, whose projectors are applied in real space on slabs. Structures were converged on r²SCAN+rVV10's own forces, to 0.03 eV/Å unless a doubt says otherwise, by our optimiser, in which a learned potential only chooses the next point. Each energy is then a single point from a fresh start, with its total moment held at a whole number. Where a closed shell on a slab had orbitals that polarise easily, or a narrow gap, a start with opposed moments was tried too, and a triplet if that won, if the gap was narrow or, in r²SCAN+rVV10, if one atom had filled and empty levels close together. A molecule with a small gap was tried at other total moments. Other methods began from r²SCAN+rVV10's moments, and on a slab kept an open shell's total. The lowest state is given, and that search can miss a lower one. The values in HSE06-D3(BJ), rev-vdW-DF2 and RPBE are such single points on r²SCAN+rVV10's structures, and not those methods' own minima or saddles. RPBE has no dispersion term, so can put a state that dispersion binds, as it does a large adsorbed molecule, far too high. Short launches in RPBE start each run, seed its spins, and print the charges of r²SCAN+rVV10's orbitals, which they then hold still. Their energies and forces, of which VASP can warn, aren't used. HSE06's exact exchange is on VASP's coarser grid (PRECFOCK = Fast), which by an estimate puts about 1% of such cases off by 0.02 to 0.05 eV, or over 10% of a small value.", "search": "Paths were searched with the potential PET-MAD (PET-MAD-S 1.6, learned from r²SCAN without spin), with D3(BJ) added. From 1 choice of reacting atoms it relaxed 213 poses with the bonds half made, tried to climb from 29 of them to saddles, and drove the bonds from 16 other starts, and found 36 paths, repeats included. 9 of the lowest paths were then tried in DFT. The record gives one that runs downhill from the gas if there is one, and otherwise the lowest, preferring those without side reactions. Each saddle has a negative curvature in DFT, and was followed down on both sides. A lower path, or another reaction altogether, may exist. Any barrier between the gas and the path's start wasn't searched for in DFT. Beside those counts, a second search from 40 new starts, with another learned potential, offered DFT two further paths. The path that is given came from it. The lowest product was also sought by a second search, from new starts. Adsorbed forms were then sought again, by 350 relaxations on PET-MAD, this time also keeping those in which a proton passes to a base. Some began on the nearby NH₂ groups, which was only tried for hydrogen halides. DFT relaxed 5 of the new forms, which gave the adsorbed complex.", "clusters": "A value “on a cluster” is the slab's in HSE06-D3(BJ), plus the named method's less HSE06-D3(BJ)'s on H14FN5OSiSn, which is cut from each structure around the reacting atoms, with H on its 6 cut bonds. A gas is its own cluster. Those runs are PySCF's, all-electron and scalar-relativistic (X2C), with density fitting and no counterpoise correction. The functionals are in x2c-TZVPPall with added diffuse functions, and the VV10 and rVV10 terms are evaluated on densities that were converged without them. CCSD(T) is on restricted Hartree–Fock orbitals in x2c-TZVPPall, with a frozen core, and without the empty natural orbitals that MP2 and HSE06 hardly fill. MP2 adds those orbitals and the step to x2c-QZVPPall with diffuse functions, without extrapolating. Whatever the cluster leaves out, such as most of a molecule's binding by dispersion, stays the hybrid's. As a test of the cut, the change from r²SCAN+rVV10 to HSE06-D3(BJ) in the barrier differs by 0.02 eV between cluster and slab, or 6% of that value. In six steps of deposition, ωB97M-V's values on a cluster lay a mean 0.07 eV (6%) from its values on the whole slab in our DFT code, mostly binding more, and 0.19 eV (25%) for one adsorption.", "zero_point_terms": "They are harmonic, from the vibrations of 13 atoms at and around the reacting bonds, with all the others held. DFT's are from central differences of 0.03 Å, which soften the turning of an X–H, so that a free H₂'s or HF's reads up to about 200i cm⁻¹. "}, "known_errors": ["Where 17 saddles from the same search were set against experiments, mostly for small molecules on silicon and metals, r²SCAN+rVV10's energy from the gas was off by 0.38 eV on average (70% of their mean size), and too low in 16. Against seven measured activation energies of eliminations from silanes, halodisilanes and germanes in the gas, r²SCAN+rVV10 with zero-point terms was off by 0.18 eV on average (8%), and missed our mark on the changes between like reactions (0.28 eV off, or about 100% of their mean size). On those molecules ωB97M-V (7%) and CCSD(T) (5%) met our marks. The highest step of one atom's removal didn't predict the measured activation energies of eight whole etches of Si and SiO₂, and missed our mark. Three of those, all by halogens or their atoms, had a stage for which no path to a stable product was found, and the other five were off by 0.8 eV on average (about 80%). These checks, and any counts of repeated searches, are from calculations in our DFT code, another code. The quickest 26 of 28 steps that were searched afresh in both codes had the same sort of outcome, though in one a search found only a part of the path. Their r²SCAN+rVV10 barriers and other energies differed by a mean 0.018 eV (under 2%), and by at most 0.05 eV but for two reaction energies (0.13 and 0.28 eV), whose searches probably found different products. The other 2 weren't compared.", "In a random 44 steps with a whole barrier, a harder search from another seed moved that by a mean 0.04 eV (3%), and lowered no highest saddle by over 0.05 eV, but in two it found only a barrier 0.3 or 0.5 eV (5 or 48%) higher. Of eight with a partial or stray path, it lowered one by 1.05 eV (75% of those barriers' mean). Of 11 with no barrier, it gave a saddle in one. ", "Energies are electronic ones, extrapolated to no smearing, with no zero-point, thermal or entropy terms and no spin–orbit coupling. They hold for this slab and coverage, and the slab's size wasn't varied for this case.", "A lower adsorbed form may still lie nearby. "], "doubts": ["The crystal's own narrow channels run straight through the slab, to its held back."], "reacting_bonds": {"mechanism_searched": "The reacting Sn atom gains F, and the N atom from which it parts gains H. The proton goes by way of H₂O, which takes it and gives up one of its own.", "site_and_mechanism": "by a relay", "bonds_to_form": ["Sn85–F160", "O162–H161", "N133–H163"], "bonds_to_break": ["F160–H161", "O162–H163", "Sn85–N133"]}, "outcome": "Three saddles were found on the path. The step's largest rise is from intermediate 4 to the products apart.", "values": [{"quantity": "barrier", "definition": "The energy of saddle 1 less that of the adsorbed complex. It's the path's largest rise from a minimum to a later saddle. The path itself starts 0.14 eV above the latter, and no barrier between those two was calculated. Each method takes its own largest such value, among the sound states that it calculated, so in HSE06-D3(BJ) and RPBE it's from the adsorbed complex to saddle 2.", "eV": {"r²SCAN+rVV10": 0.4, "CCSD(T) on a cluster": 0.5, "HSE06-D3(BJ)": 0.42, "rev-vdW-DF2": 0.4, "RPBE": 0.38, "ωB97M-V on a cluster": 0.46}, "agreement": "The slab's 3 methods with dispersion span 0.02 eV, or 5% of r²SCAN+rVV10's value.", "zero_point_term_to_add_eV": {"r²SCAN+rVV10": -0.07}}, {"quantity": "saddle's energy from the gas", "definition": "The energy of saddle 1 less that of the reactants apart. It's negative where the saddle lies below the gas's level. Each method takes its own largest such value, among the sound states that it calculated, so in HSE06-D3(BJ) and RPBE it's from the reactants apart to saddle 2.", "eV": {"r²SCAN+rVV10": -1.15, "CCSD(T) on a cluster": -0.63, "HSE06-D3(BJ)": -0.95, "rev-vdW-DF2": -1.06, "RPBE": -0.34, "ωB97M-V on a cluster": -0.77}, "agreement": "The slab's 3 methods with dispersion agree on the sign, and span 0.20 eV, or 17% of r²SCAN+rVV10's value. RPBE, without dispersion, has the same sign as r²SCAN+rVV10.", "zero_point_term_to_add_eV": {"r²SCAN+rVV10": 0.08}}, {"quantity": "reverse barrier", "definition": "The energy of saddle 1 less that of intermediate 4. It's the largest such rise on the way back from the path's end. Each method takes its own largest such value, among the sound states that it calculated, so in RPBE it's from the path's end to saddle 2.", "eV": {"r²SCAN+rVV10": 0.63, "CCSD(T) on a cluster": 0.77, "HSE06-D3(BJ)": 0.53, "rev-vdW-DF2": 0.48, "RPBE": 0.79, "ωB97M-V on a cluster": 0.76}, "agreement": "The slab's 3 methods with dispersion span 0.15 eV, or 24% of r²SCAN+rVV10's value.", "zero_point_term_to_add_eV": {"r²SCAN+rVV10": -0.18}}, {"quantity": "largest rise", "definition": "Each method's own largest rise from one state to a later one, between the reactants and the products, among the states that it calculated. In r²SCAN+rVV10 it's from intermediate 4 to the products apart.", "eV": {"r²SCAN+rVV10": 1.1, "CCSD(T) on a cluster": 0.88, "HSE06-D3(BJ)": 0.93, "rev-vdW-DF2": 0.91, "RPBE": 0.38, "ωB97M-V on a cluster": 0.93}, "agreement": "The slab's 3 methods with dispersion span 0.19 eV, or 17% of r²SCAN+rVV10's value.", "zero_point_term_to_add_eV": {"r²SCAN+rVV10": -0.23}}, {"quantity": "adsorption energy", "definition": "The energy of the adsorbed complex less that of the reactants apart. It's negative where the gas binds, and includes a proton's move to a base. Only places near the reacting sites were searched.", "eV": {"r²SCAN+rVV10": -1.54, "CCSD(T) on a cluster": -1.13, "HSE06-D3(BJ)": -1.37, "rev-vdW-DF2": -1.45, "RPBE": -0.72, "ωB97M-V on a cluster": -1.23}, "agreement": "The slab's 3 methods with dispersion agree on the sign, and span 0.17 eV, or 11% of r²SCAN+rVV10's value. RPBE, without dispersion, has the same sign as r²SCAN+rVV10.", "zero_point_term_to_add_eV": {"r²SCAN+rVV10": 0.15}}, {"quantity": "reaction energy", "definition": "The energy of the products apart less that of the reactants apart. It's negative where the step releases energy. The surface after was relaxed from this path's end, and may not be in its lowest form.", "eV": {"r²SCAN+rVV10": -0.67, "CCSD(T) on a cluster": -0.53, "HSE06-D3(BJ)": -0.56, "rev-vdW-DF2": -0.63, "RPBE": -0.83, "ωB97M-V on a cluster": -0.59}, "agreement": "The slab's 3 methods with dispersion agree on the sign, and span 0.11 eV, or 16% of r²SCAN+rVV10's value. RPBE, without dispersion, has the same sign as r²SCAN+rVV10.", "zero_point_term_to_add_eV": {"r²SCAN+rVV10": 0.04}}, {"quantity": "reaction energy before anything leaves", "definition": "The energy of the path's end less that of the reactants apart.", "eV": {"r²SCAN+rVV10": -1.62, "CCSD(T) on a cluster": -1.36, "HSE06-D3(BJ)": -1.45, "rev-vdW-DF2": -1.48, "RPBE": -1.13, "ωB97M-V on a cluster": -1.45}, "agreement": "The slab's 3 methods with dispersion agree on the sign, and span 0.17 eV, or 10% of r²SCAN+rVV10's value. RPBE, without dispersion, has the same sign as r²SCAN+rVV10.", "zero_point_term_to_add_eV": {"r²SCAN+rVV10": 0.2}}, {"quantity": "desorption energy of what leaves", "definition": "The energy of the products apart less that of the path's end. It includes the surface's relaxation afterwards, and no barrier to it was searched for.", "eV": {"r²SCAN+rVV10": 0.95, "CCSD(T) on a cluster": 0.83, "HSE06-D3(BJ)": 0.89, "rev-vdW-DF2": 0.86, "RPBE": 0.3, "ωB97M-V on a cluster": 0.86}, "agreement": "The slab's 3 methods with dispersion agree on the sign, and span 0.09 eV, or 9% of r²SCAN+rVV10's value. RPBE, without dispersion, has the same sign as r²SCAN+rVV10.", "zero_point_term_to_add_eV": {"r²SCAN+rVV10": -0.17}}], "rate_constants": {"about": "log₁₀ of rates in s⁻¹ over one saddle at one site, by harmonic transition-state theory. Each takes its method's energies, and r²SCAN+rVV10's quantum vibrations of the atoms that the zero-point terms cover, with those under 50 cm⁻¹ raised to that. The spread is that of the methods with dispersion. It isn't the whole error, since tunnelling, other paths, anharmonic motion and the other atoms' entropy are left out. None is given where a barrier is too low for the theory, or from a molecule that the method binds by under 3kT. They haven't been checked against measurements, and aren't rates of growth or etching.", "tables": [{"of": "From the adsorbed complex over saddle 1. The products lie above this saddle, so the whole step can be far slower. ", "rates": [{"celsius": 25, "log10_per_second": {"r²SCAN+rVV10": 7.0, "CCSD(T) on a cluster": 5.3, "HSE06-D3(BJ)": 6.7, "rev-vdW-DF2": 7.0, "RPBE": 7.7, "ωB97M-V on a cluster": 5.9}, "spread_in_decades": 1.7}, {"celsius": 250, "log10_per_second": {"r²SCAN+rVV10": 9.4, "CCSD(T) on a cluster": 8.4, "HSE06-D3(BJ)": 9.2, "rev-vdW-DF2": 9.3, "RPBE": 9.7, "ωB97M-V on a cluster": 8.7}, "spread_in_decades": 1.0}, {"celsius": 600, "log10_per_second": {"r²SCAN+rVV10": 10.6, "CCSD(T) on a cluster": 10.0, "HSE06-D3(BJ)": 10.5, "rev-vdW-DF2": 10.6, "RPBE": 10.8, "ωB97M-V on a cluster": 10.2}, "spread_in_decades": 0.6}]}, {"of": "Backwards from intermediate 4 over saddle 1. The molecule can desorb instead, so this doesn't rank gases by how readily they react.", "rates": [{"celsius": 25, "log10_per_second": {"r²SCAN+rVV10": 5.3, "CCSD(T) on a cluster": 2.8, "HSE06-D3(BJ)": 7.0, "rev-vdW-DF2": 7.9, "RPBE": null, "ωB97M-V on a cluster": 3.1}, "spread_in_decades": 5.1}, {"celsius": 250, "log10_per_second": {"r²SCAN+rVV10": 8.5, "CCSD(T) on a cluster": 7.1, "HSE06-D3(BJ)": 9.5, "rev-vdW-DF2": 10.0, "RPBE": null, "ωB97M-V on a cluster": 7.3}, "spread_in_decades": 2.9}, {"celsius": 600, "log10_per_second": {"r²SCAN+rVV10": 10.2, "CCSD(T) on a cluster": 9.4, "HSE06-D3(BJ)": 10.8, "rev-vdW-DF2": 11.1, "RPBE": null, "ωB97M-V on a cluster": 9.5}, "spread_in_decades": 1.7}]}]}, "notes": ["In the adsorbed complex a proton is already shared or has passed to a base, and no other bond has changed. That is the lowest state found before the highest saddle.", "Where two minima follow each other on the path, the saddle between them wasn't located. They can differ in conformation or in bonding.", "A separate search over sites and conformers found no product of this equation alone that lies more than 0.05 eV below this path's."], "states": {"about": "All of these are r²SCAN+rVV10's, unless a key names another method. An atom's number is its place in the cell, and a bonded neighbour is any atom within about 1.3 times the sum of the covalent radii, which at a saddle can be a mere contact. Energies count from the surface before the step, with any arriving gas far away. An imaginary wavenumber is from DFT's curvature along a direction that the optimiser's model gave, so its size is roughly a lower limit. Stiff vibrations are the harmonic ones above 1300 cm⁻¹, of the atoms around the reacting bonds alone. A slab's gap and edges are those of the whole thin slab at its k-points, surface states and underside included, so they aren't the material's own. Where a molecule has no bound empty level, its LUMO is a state of its box. The dipole is the whole cell's, and is positive where its positive end is on top. Bader's charges are from VASP's smooth valence density, in basins that critic2 found, and in tests lay up to 0.23 e from those of our DFT code (about 6% of Si's, and 10% of H's). ", "in_order": [{"state": "the surface before the step", "is": "a minimum", "lengths_Å": {"Sn85–N133": 2.04}, "stiff_vibrations_per_cm": [1526, 3398, 3445, 3548], "bonded_neighbours_Å": {"Sn85": "N99 2.01, N79 2.01, N94 2.02, N133 2.04", "N133": "H139 1.02, H136 1.02, Sn85 2.04"}, "bader_charges_e": {"Sn85": 2.16, "N133": -1.35}, "gap_eV": {"r²SCAN+rVV10": 3.55, "HSE06-D3(BJ)": 4.05}, "band_edges_from_the_vacuum_eV": {"r²SCAN+rVV10": {"highest_filled": -4.24, "lowest_empty": -0.7}, "HSE06-D3(BJ)": {"highest_filled": -4.85, "lowest_empty": -0.8}}, "dipole_e_Å": 0.75}, {"state": "the first arriving gas", "is": "a molecule of HF", "lengths_Å": {"F160–H161": 0.92}, "stiff_vibrations_per_cm": [4055], "bonded_neighbours_Å": {"F160": "H161 0.92", "H161": "F160 0.92"}, "bader_charges_e": {"F160": -0.77, "H161": 0.77}, "homo_lumo_gap_eV": {"r²SCAN+rVV10": 9.72, "HSE06-D3(BJ)": 10.73}}, {"state": "the second arriving gas", "is": "a molecule of H₂O", "lengths_Å": {"O162–H163": 0.96}, "stiff_vibrations_per_cm": [1629, 3778, 3882], "bonded_neighbours_Å": {"O162": "H163 0.96, H164 0.96", "H163": "O162 0.96"}, "bader_charges_e": {"O162": -1.25, "H163": 0.62}, "homo_lumo_gap_eV": {"r²SCAN+rVV10": 7.19, "HSE06-D3(BJ)": 7.95}}, {"state": "the adsorbed complex", "is": "a minimum off the path, the lowest that was found before the step's heavy atoms react, which may lie at another site", "energy_eV": -1.54, "lengths_Å": {"O162–H161": 3.72, "F160–H161": 1.35, "O162–H163": 1.01, "H161–N142": 1.14, "H163–N133": 1.72}, "bonded_neighbours_Å": {"N133": "H139 1.02, H136 1.02, Sn85 2.07", "N142": "H148 1.02, H146 1.03, H161 1.14, Si88 1.81", "F160": "none", "H161": "N142 1.14", "O162": "H164 0.96, H163 1.01", "H163": "O162 1.01"}, "bader_charges_e": {"N133": -1.35, "N142": -1.62, "F160": -0.82, "H161": 0.6, "O162": -1.33, "H163": 0.66, "sum over the atoms from the gas": -0.25}, "gap_eV": {"r²SCAN+rVV10": 3.59, "HSE06-D3(BJ)": 4.28}, "dipole_e_Å": 0.44, "other_bonds_since_the_reactants": "N142–H161 formed"}, {"state": "the path's start", "is": "a minimum", "energy_eV": -1.4, "lengths_Å": {"Sn85–F160": 5.27, "O162–H161": 1.51, "N133–H163": 1.71, "F160–H161": 0.98, "O162–H163": 1.01, "Sn85–N133": 2.06}}, {"state": "saddle 1", "is": "a saddle", "energy_eV": -1.15, "lengths_Å": {"Sn85–F160": 4.71, "O162–H161": 1.16, "N133–H163": 1.19, "F160–H161": 1.2, "O162–H163": 1.32, "Sn85–N133": 2.1}, "angles_deg": {"H161–F160–Sn85": 66, "N133–Sn85–F160": 25, "F160–H161–O162": 167, "H163–O162–H161": 89, "O162–H163–N133": 164, "Sn85–N133–H163": 119}, "imaginary_wavenumber_per_cm": 613, "bonded_neighbours_Å": {"Sn85": "N79 1.99, N94 2.01, N99 2.01, N133 2.10", "N133": "H136 1.02, H139 1.02, H163 1.19, Sn85 2.10", "F160": "H161 1.20", "H161": "O162 1.16, F160 1.20", "O162": "H164 0.97, H161 1.16", "H163": "N133 1.19"}, "bader_charges_e": {"Sn85": 2.18, "N133": -1.35, "F160": -0.82, "H161": 0.69, "O162": -1.29, "H163": 0.58}, "gap_eV": {"r²SCAN+rVV10": 3.64, "HSE06-D3(BJ)": 4.38}, "dipole_e_Å": 0.11}, {"state": "intermediate 1", "is": "a minimum", "energy_eV": -1.35, "lengths_Å": {"Sn85–F160": 4.11, "O162–H161": 0.99, "N133–H163": 1.03, "F160–H161": 1.69, "O162–H163": 1.95, "Sn85–N133": 2.13}}, {"state": "intermediate 2", "is": "a minimum", "energy_eV": -1.55, "lengths_Å": {"Sn85–F160": 3.8, "O162–H161": 0.97, "N133–H163": 1.03, "F160–H161": 2.0, "O162–H163": 2.08, "Sn85–N133": 2.13}, "bonded_neighbours_Å": {"Sn85": "N79 1.99, N94 2.01, N99 2.01, N133 2.13", "N133": "H136 1.02, H163 1.03, H139 1.10, Sn85 2.13", "F160": "none", "H161": "O162 0.97", "O162": "H161 0.97, H164 0.98", "H163": "N133 1.03"}, "bader_charges_e": {"Sn85": 2.18, "N133": -1.39, "F160": -0.82, "H161": 0.64, "O162": -1.3, "H163": 0.51}, "gap_eV": {"r²SCAN+rVV10": 3.58, "HSE06-D3(BJ)": 4.37}, "dipole_e_Å": 0.1}, {"state": "saddle 2", "is": "a saddle", "energy_eV": -1.21, "lengths_Å": {"Sn85–F160": 2.87, "O162–H161": 0.98, "N133–H163": 1.03, "F160–H161": 1.71, "O162–H163": 2.08, "Sn85–N133": 2.17}, "angles_deg": {"H161–F160–Sn85": 90, "N133–Sn85–F160": 58, "F160–H161–O162": 159, "H163–O162–H161": 82, "O162–H163–N133": 128, "Sn85–N133–H163": 107}, "bonded_neighbours_Å": {"Sn85": "N79 2.00, N99 2.01, N94 2.02, N133 2.17", "N133": "H136 1.02, H163 1.03, H139 1.03, Sn85 2.17", "F160": "none", "H161": "O162 0.98", "O162": "H164 0.98, H161 0.98", "H163": "N133 1.03"}, "bader_charges_e": {"Sn85": 2.18, "N133": -1.36, "F160": -0.83, "H161": 0.65, "O162": -1.33, "H163": 0.51}, "gap_eV": {"r²SCAN+rVV10": 2.85, "HSE06-D3(BJ)": 3.75}, "dipole_e_Å": 0.22}, {"state": "intermediate 3", "is": "a minimum", "energy_eV": -1.66, "lengths_Å": {"Sn85–F160": 2.06, "O162–H161": 0.97, "N133–H163": 1.02, "F160–H161": 1.8, "O162–H163": 2.4, "Sn85–N133": 2.28}}, {"state": "intermediate 4", "is": "a minimum", "energy_eV": -1.78, "lengths_Å": {"Sn85–F160": 2.01, "O162–H161": 0.97, "N133–H163": 1.03, "F160–H161": 1.93, "O162–H163": 1.94, "Sn85–N133": 2.36}, "bonded_neighbours_Å": {"Sn85": "N99 2.01, N94 2.02, N79 2.05, N133 2.36, F160 2.01", "N133": "H139 1.01, H136 1.02, H163 1.03, Sn85 2.36", "F160": "Sn85 2.01", "H161": "O162 0.97", "O162": "H161 0.97, H164 0.99", "H163": "N133 1.03"}, "bader_charges_e": {"Sn85": 2.32, "N133": -1.32, "F160": -0.76, "H161": 0.64, "O162": -1.32, "H163": 0.51}, "gap_eV": {"r²SCAN+rVV10": 3.33, "HSE06-D3(BJ)": 4.05}, "dipole_e_Å": 0.52}, {"state": "saddle 3", "is": "a saddle", "energy_eV": -1.54, "lengths_Å": {"Sn85–F160": 1.97, "O162–H161": 0.97, "N133–H163": 1.02, "F160–H161": 1.89, "O162–H163": 2.18, "Sn85–N133": 2.98}, "angles_deg": {"H161–F160–Sn85": 120, "N133–Sn85–F160": 62, "F160–H161–O162": 157, "H163–O162–H161": 74, "O162–H163–N133": 153, "Sn85–N133–H163": 95}, "bonded_neighbours_Å": {"Sn85": "F160 1.97, N99 1.99, N94 2.00, N79 2.01", "N133": "H139 1.02, H136 1.02, H163 1.02", "F160": "Sn85 1.97", "H161": "O162 0.97", "O162": "H161 0.97, H164 0.98", "H163": "N133 1.02"}, "bader_charges_e": {"Sn85": 2.29, "N133": -1.29, "F160": -0.75, "H161": 0.66, "O162": -1.35, "H163": 0.48}, "gap_eV": {"r²SCAN+rVV10": 3.38, "HSE06-D3(BJ)": 4.19}, "dipole_e_Å": 0.33}, {"state": "the path's end", "is": "a minimum", "energy_eV": -1.62, "lengths_Å": {"Sn85–F160": 1.96, "O162–H161": 0.97, "N133–H163": 1.02, "F160–H161": 1.93, "O162–H163": 2.35, "Sn85–N133": 3.95}, "bonded_neighbours_Å": {"Sn85": "F160 1.96, N79 1.99, N94 2.00, N99 2.00", "N133": "H136 1.01, H139 1.02, H163 1.02", "F160": "Sn85 1.96", "H161": "O162 0.97", "O162": "H161 0.97, H164 0.98", "H163": "N133 1.02"}, "bader_charges_e": {"Sn85": 2.28, "N133": -1.28, "F160": -0.75, "H161": 0.65, "O162": -1.32, "H163": 0.45}, "gap_eV": {"r²SCAN+rVV10": 3.49, "HSE06-D3(BJ)": 4.33}, "dipole_e_Å": 0.29}, {"state": "the surface after the step", "is": "a minimum", "lengths_Å": {"Sn85–F160": 1.94}, "stiff_vibrations_per_cm": [3395], "bonded_neighbours_Å": {"Sn85": "F160 1.94, N79 2.00, N94 2.00, N99 2.00", "F160": "Sn85 1.94"}, "bader_charges_e": {"Sn85": 2.28, "F160": -0.74}, "gap_eV": {"r²SCAN+rVV10": 3.62, "HSE06-D3(BJ)": 4.32}, "band_edges_from_the_vacuum_eV": {"r²SCAN+rVV10": {"highest_filled": -4.55, "lowest_empty": -0.93}, "HSE06-D3(BJ)": {"highest_filled": -5.14, "lowest_empty": -0.83}}, "dipole_e_Å": 0.5}, {"state": "the first leaving gas", "is": "a molecule of H₂O", "lengths_Å": {"O162–H161": 0.96}, "stiff_vibrations_per_cm": [1634, 3778, 3882], "bonded_neighbours_Å": {"H161": "O162 0.96", "O162": "H164 0.96, H161 0.96"}, "bader_charges_e": {"H161": 0.61, "O162": -1.21}, "homo_lumo_gap_eV": {"r²SCAN+rVV10": 7.19, "HSE06-D3(BJ)": 7.96}}, {"state": "the second leaving gas", "is": "a molecule of NH₃", "lengths_Å": {"N133–H163": 1.01}, "stiff_vibrations_per_cm": [1664, 1665, 3452, 3573, 3577], "bonded_neighbours_Å": {"N133": "H163 1.01, H136 1.01, H139 1.01", "H163": "N133 1.01"}, "bader_charges_e": {"N133": -1.25, "H163": 0.42}, "homo_lumo_gap_eV": {"r²SCAN+rVV10": 6.21, "HSE06-D3(BJ)": 6.76}}]}, "structures": {"about": "Positions in Å of the reacting groups and the atoms that hold them, with the vacuum along +z. The minima and saddles are r²SCAN+rVV10's. The slab is periodic in its plane, so two bonded atoms may be printed a cell apart.", "the path's start": "N79 1.98 1.28 11.44; Sn85 1.63 2.06 13.25; N94 2.27 3.97 13.36; N99 -0.33 2.42 13.05; N133 2.07 1.19 15.06; H136 1.64 1.74 15.80; H139 1.65 0.26 15.09; F160 3.08 -1.58 16.78; H161 3.70 -0.86 16.54; O162 4.42 0.41 16.12; H163 3.63 0.81 15.65; H164 5.16 0.44 15.49", "saddle 1": "N79 1.99 1.27 11.42; Sn85 1.66 2.09 13.21; N94 2.28 3.99 13.38; N99 -0.31 2.41 13.04; N133 1.92 1.20 15.09; H136 1.47 1.77 15.80; H139 1.49 0.27 15.11; F160 2.61 -1.45 16.16; H161 3.45 -0.60 16.12; O162 4.08 0.37 16.01; H163 3.03 0.94 15.45; H164 4.81 0.26 15.39", "saddle 2": "N79 1.98 1.29 11.46; Sn85 1.60 2.04 13.27; N94 2.27 3.94 13.38; N99 -0.35 2.49 13.03; N133 1.21 1.21 15.23; H136 0.24 0.90 15.32; H139 1.92 0.46 15.31; F160 3.58 0.54 14.69; H161 3.66 1.78 15.87; O162 3.41 2.58 16.37; H163 1.49 1.91 15.92; H164 3.85 3.30 15.89", "saddle 3": "N79 1.99 1.30 11.46; Sn85 1.63 2.10 13.27; N94 2.28 3.99 13.36; N99 -0.33 2.35 13.06; N133 0.77 2.49 16.10; H136 0.06 2.87 16.72; H139 0.79 1.49 16.28; F160 2.57 1.08 14.67; H161 3.58 1.99 15.99; O162 3.85 2.73 16.55; H163 1.68 2.83 16.42; H164 4.19 3.39 15.90", "the path's end": "N79 1.99 1.28 11.42; Sn85 1.66 2.10 13.21; N94 2.28 4.00 13.34; N99 -0.31 2.38 13.07; N133 1.35 3.56 16.87; H136 0.97 3.72 17.79; H139 1.09 2.61 16.61; F160 2.14 1.27 14.92; H161 3.64 1.97 15.91; O162 4.36 2.48 16.30; H163 2.36 3.52 16.97; H164 4.45 3.27 15.72"}, "run_times": ["search for the step's paths with the learned potential PET-MAD and D3(BJ) (164 atoms): 10,046 s on 16 vCPUs (AMD EPYC).", "starts for a second search with the learned potential PET-MAD and D3(BJ) (164 atoms): 586 s on 8 vCPUs (AMD EPYC).", "searches for saddles and their ends with a learned potential, and not DFT (164 atoms): 175 s on one shared H100.", "single points on a second search's paths with the learned potential PET-MAD and D3(BJ) (164 atoms): 270 s on 4 vCPUs (Intel Xeon).", "search for the lowest product with the learned potential PET-MAD and D3(BJ), 2 runs (161 to 164 atoms): 386 to 453 s each on 16 vCPUs (AMD EPYC).", "first guesses at the step's saddles with the learned potential PET-MAD and D3(BJ) (161 atoms): 477 s on 16 vCPUs (AMD EPYC).", "relaxations with a learned potential, and not DFT (157 atoms): 19 s on one shared H100.", "checks of the proposed structures with the learned potential PET-MAD and D3(BJ) (161 atoms): 48 s on 8 vCPUs (AMD EPYC).", "search for adsorbed complexes with the learned potential PET-MAD and D3(BJ), 3 runs (164 atoms): 782 to 926 s each on 16 vCPUs (Intel Xeon).", "single points of a molecule or a capped cluster in HSE06-D3(BJ), ωB97M-V, r²SCAN+rVV10, in a triple-zeta basis, in PySCF, 13 runs (2 to 23 atoms): 8 to 328 s each on 8 vCPUs (AMD EPYC, Intel Xeon).", "CCSD(T) of a molecule or a capped cluster in a triple-zeta basis, with MP2 in a quadruple-zeta one, in PySCF, 9 runs (16 to 23 atoms): 452 to 1,892 s each on 16 vCPUs (AMD EPYC, Intel Xeon).", "CCSD(T) of a molecule or a capped cluster in a triple-zeta basis, with MP2 in a quadruple-zeta one, in PySCF, 4 runs (2 to 4 atoms): 6 to 10 s each on 8 vCPUs (AMD EPYC)."]}